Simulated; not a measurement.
{"formula": "Rb2Hg2CdSe4", "space_group": "C2/m", "property": "electric field gradients and quadrupole couplings", "method": {"name": "r²SCAN+rVV10", "program": "dft", "known_error": "These runs use's own PAW data, which differ from the ground state's."}, "notes": ["The gradients are for atoms at rest. Vzz is the tensor's principal value of largest size. A coupling is the size of eQVzz/h, for the isotope's tabulated quadrupole moment Q (Stone, IAEA, INDC(NDS)-0833, 2021). A site's number counts its element's sites in the structure's order.", "Spin–orbit coupling is left out, which can move the gradients at and beside Hg. In our tests it moved some heavy elements' by next to nothing, and Bi's in Bi₂Se₃ by over half.", "We haven't compared a gradient at Hg with measurement, so the known error doesn't cover it.", "The remaining notes are on the crystal's structure and ground state.", "Without spin–orbit coupling, a narrow gap in r²SCAN+rVV10 of a compound of Sb, Te, Hg or Tl can be too wide as well as too narrow."], "caution": "Some of these results are doubtful; see the notes after them.", "values": {"sites": {"Rb": {"Vzz_1e21_V_per_m2": 1.69, "asymmetry": 0.51, "isotope": "87Rb", "quadrupole_coupling_size_MHz": 5.45, "highest_NQR_line_MHz": 2.84}, "Hg": {"Vzz_1e21_V_per_m2": 22.6, "asymmetry": 0.54, "Vzz_axis": "towards a neighbouring Se", "isotope": "201Hg", "quadrupole_coupling_size_MHz": 211, "highest_NQR_line_MHz": 111}, "Cd": {"Vzz_1e21_V_per_m2": 19.0, "asymmetry": 0.12}, "Se1": {"Vzz_1e21_V_per_m2": -9.0, "asymmetry": 0.83}, "Se2": {"Vzz_1e21_V_per_m2": 16.7, "asymmetry": 0.88}}}, "structure": {"cell": {"a": 16.949, "b": 4.168, "c": 7.798, "beta": 107.35}, "sites": [["Rb", "4i", 0.1238, 0, 0.549], ["Hg", "4i", 0.3358, 0, 1.0041], ["Cd", "2a", 0, 0, 0], ["Se", "4i", 0.2178, 0, 0.2104], ["Se", "4i", 0.4854, 0, 0.2281]], "relaxed_in": "r²SCAN+rVV10", "starting_structure": "a calculated one from the Alexandria database"}, "ground_state": {"method": "r²SCAN+rVV10", "program": "dft", "energy_above_hull_meV_per_atom": 44, "magnetic_order": "none"}, "notes_on_the_results": {"notes": ["Where the asymmetry is near 1, Vzz's sign and axis say little."]}, "run_times": {"this_property": ["r²SCAN+rVV10 single point with electric field gradients (9 atoms, 160 k-points): 40 s on 4 vCPUs (Intel Xeon)."]}}